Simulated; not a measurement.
{"formula": "Y10In3Te3", "space_group": "P-62m", "property": "electric field gradients and quadrupole couplings", "method": {"name": "r²SCAN", "program": "dft", "known_error": "In our tests on 74 crystals, none a known magnet or with a U, 83 quadrupole couplings lay typically 10% from the measured ones, but small ones can be far off, and in four salts with nearly degenerate d orbitals Fe's Mössbauer splittings were mostly 1.6 to 3 times too large."}, "notes": ["The gradients are for atoms at rest. Vzz is the tensor's principal value of largest size. A coupling is the size of eQVzz/h, for the isotope's tabulated quadrupole moment Q (Stone, IAEA, INDC(NDS)-0833, 2021). A site's number counts its element's sites in the structure's order.", "Spin–orbit coupling is left out, which can move the gradients at and beside In and Te. In our tests it moved some heavy elements' by next to nothing, and Bi's in Bi₂Se₃ by over half.", "The gradients are those of the magnetic state, whose order, uneven filling of the orbitals or slight distortion can give a site a gradient or an asymmetry that the structure's symmetry forbids. Where it makes a site's atoms differ, the largest is given. An NQR line leaves out the hyperfine field of that order, which would split it."], "caution": "Some of these results are doubtful; see the notes after them.", "values": {"sites": {"Y1": {"Vzz_1e21_V_per_m2": -8.7, "asymmetry": 0.99}, "Y2": {"Vzz_1e21_V_per_m2": -1.96, "asymmetry": 0.65}, "Y3": {"Vzz_1e21_V_per_m2": 2.46, "asymmetry": 0.0}, "In": {"Vzz_1e21_V_per_m2": 8.06, "asymmetry": 0.14, "Vzz_axis": "along c", "isotope": "115In", "quadrupole_coupling_size_MHz": 150, "highest_NQR_line_MHz": 25.0}, "Te": {"Vzz_1e21_V_per_m2": -2.98, "asymmetry": 0.83}}}, "structure": {"cell": {"a": 9.005, "c": 6.436}, "sites": [["Y", "3f", 0.2399, 0, 0], ["Y", "3g", 0.7567, 0, 0.5], ["Y", "4h", "1/3", "2/3", 0.2488], ["In", "3f", 0.6089, 0, 0], ["Te", "3g", 0.3878, 0, 0.5]], "relaxed_in": "r²SCAN", "starting_structure": "a calculated one from the Alexandria database"}, "ground_state": {"method": "r²SCAN", "program": "dft", "energy_above_hull_meV_per_atom": 14, "magnetic_order": "antiferromagnetic"}, "notes_on_the_results": {"notes": ["By Löwdin's projections, In's p orbital along the axis of Vzz holds 0.90 electrons, and the two across it 0.98 each on average. These counts move charge from anions to cations, so they compare only between sites with like neighbours, and to about 0.03 electron. In our tests an imbalance of under 0.2 electron followed the gradient poorly.", "At Y1, Y2, Y3 and Te, a coarser mesh of k-points may change the gradient by up to a quarter, or by 0.04 × 10²¹ V/m² where it is small.", "Where the asymmetry is near 1, Vzz's sign and axis say little.", "The remaining notes are on the crystal's structure and ground state.", "Only some starts reach its moments, and DFT often gives such a metal moments that the real one lacks, so this one's may not be real."]}, "run_times": {"this_property": ["r²SCAN single point with electric field gradients, 2 runs (16 atoms, spin-polarised): 1.8 min (288 k-points) and 2.3 min (490 k-points) on 16 vCPUs (AMD EPYC).", "r²SCAN single point (16 atoms, 288 k-points, spin-polarised): 2.1 min on 16 vCPUs (AMD EPYC).", "Together these used 99 vCPU-minutes."]}}